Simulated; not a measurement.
{"formula": "WCrSi4", "space_group": "P4/mmm", "property": "electric field gradients and quadrupole couplings", "method": {"name": "r²SCAN", "program": "dft", "known_error": "In our tests on 74 crystals, 83 quadrupole couplings of various elements lay typically 10% from the measured ones, and within 25% four times in five, though small ones can be far off."}, "notes": ["The gradients are for atoms at rest. Vzz is the tensor's principal value of largest size. A coupling is the size of eQVzz/h, for the isotope's tabulated quadrupole moment Q (Stone, IAEA, INDC(NDS)-0833, 2021). A site's number counts its element's sites in the structure's order.", "Spin–orbit coupling is left out, which can move the gradients at and beside W. In our tests it moved some heavy elements' by next to nothing, and Bi's in Bi₂Se₃ by over half.", "We haven't compared a gradient at W with measurement, so the known error doesn't cover it.", "The remaining notes are on the crystal's structure and ground state.", "r²SCAN puts the magnetic metals Cr, Fe and Co too low in energy beside many of their compounds, so one that has been made can seem unstable, most of all where that element is among its competing phases."], "caution": "Some of these results are doubtful; see the notes after them.", "values": {"sites": {"W": {"Vzz_1e21_V_per_m2": -12.1, "asymmetry": 0.0}, "Cr": {"Vzz_1e21_V_per_m2": -6.1, "asymmetry": 0.0, "Vzz_axis": "along c (towards a neighbouring Si)", "isotope": "53Cr", "quadrupole_coupling_size_MHz": 22.1, "highest_NQR_line_MHz": 11.1}, "Si1": {"Vzz_1e21_V_per_m2": -1.8, "asymmetry": 0.0}, "Si2": {"Vzz_1e21_V_per_m2": -0.93, "asymmetry": 0.0}}}, "structure": {"cell": {"a": 3.144, "c": 7.637}, "sites": [["W", "1a", 0, 0, 0], ["Cr", "1d", 0.5, 0.5, 0.5], ["Si", "2g", 0, 0, 0.3426], ["Si", "2h", 0.5, 0.5, 0.173]], "relaxed_in": "r²SCAN", "starting_structure": "a calculated one from the Open Quantum Materials Database"}, "ground_state": {"method": "r²SCAN", "program": "dft", "energy_above_hull_meV_per_atom": 21, "magnetic_order": "none"}, "notes_on_the_results": {"notes": ["By Löwdin's projections, Cr's d orbitals hold 5.59 electrons, and dxy + dx²−y² − (dxz + dyz)/2 − dz² is −0.21, with z along the axis of Vzz. These counts move charge from anions to cations, so they compare only between sites with like neighbours, and to about 0.03 electron. A positive imbalance makes Vzz more positive, but uneven p orbitals, which aren't counted, often outweigh it.", "At W, Si1 and Si2, a coarser mesh of k-points may change the gradient by up to a quarter, or by 0.04 × 10²¹ V/m² where it is small."]}, "run_times": {"this_property": ["r²SCAN single point with electric field gradients (6 atoms, 5,054 k-points): 6 s on 16 vCPUs (AMD EPYC).", "r²SCAN single point with electric field gradients (6 atoms, 2,352 k-points): 11 s on 4 vCPUs (AMD EPYC).", "r²SCAN single point (6 atoms, 1,152 k-points): 11 s on 4 vCPUs (AMD EPYC).", "Together these used 3.1 vCPU-minutes."]}}